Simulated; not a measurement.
{"formula": "Ba2Ag3Ga", "space_group": "Imm2", "property": "electric field gradients and quadrupole couplings", "method": {"name": "r²SCAN", "program": "dft", "known_error": "In our tests on 74 crystals, none a known magnet or with a U, 83 quadrupole couplings lay typically 10% from the measured ones, but small ones can be far off, and in four salts with nearly degenerate d orbitals Fe's Mössbauer splittings were mostly 1.6 to 3 times too large."}, "notes": ["The gradients are for atoms at rest. Vzz is the tensor's principal value of largest size. A coupling is the size of eQVzz/h, for the isotope's tabulated quadrupole moment Q (Stone, IAEA, INDC(NDS)-0833, 2021). A site's number counts its element's sites in the structure's order.", "The gradients are those of the magnetic state, whose order, uneven filling of the orbitals or slight distortion can give a site a gradient or an asymmetry that the structure's symmetry forbids. Where it makes a site's atoms differ, the largest is given. An NQR line leaves out the hyperfine field of that order, which would split it.", "The remaining notes are on the crystal's structure and ground state.", "r²SCAN can give a metal moments that are too large, or that the real one lacks, and can choose the wrong order."], "caution": "Some of these results are doubtful; see the notes after them.", "values": {"sites": {"Ba": {"Vzz_1e21_V_per_m2": -4.55, "asymmetry": 0.24, "isotope": "137Ba", "quadrupole_coupling_size_MHz": 26.0, "highest_NQR_line_MHz": 13.1}, "Ag1": {"Vzz_1e21_V_per_m2": 11.1, "asymmetry": 0.99}, "Ag2": {"Vzz_1e21_V_per_m2": 8.89, "asymmetry": 0.22}, "Ag3": {"Vzz_1e21_V_per_m2": 10.6, "asymmetry": 0.66}, "Ga": {"Vzz_1e21_V_per_m2": 3.71, "asymmetry": 0.21, "Vzz_axis": "along b", "isotope": "69Ga", "quadrupole_coupling_size_MHz": 15.3, "highest_NQR_line_MHz": 7.73}}}, "structure": {"cell": {"a": 4.774, "b": 9.121, "c": 8.177}, "sites": [["Ba", "4d", 0, 0.2524, 0], ["Ag", "2a", 0, 0, 0.3185], ["Ag", "2a", 0, 0, 0.6648], ["Ag", "2b", 0, 0.5, 0.3492], ["Ga", "2b", 0, 0.5, 0.6742]], "relaxed_in": "r²SCAN", "starting_structure": "a calculated one, made by putting other elements into a structure from the Materials Project or the Crystallography Open Database and relaxing it with the learned potential PET-OMat"}, "ground_state": {"method": "r²SCAN", "program": "dft", "energy_above_hull_meV_per_atom": 50, "magnetic_order": "ferromagnetic", "kind_of_order_is_decided_in_this_method": false}, "notes_on_the_results": {"notes": ["At Ga, a coarser mesh of k-points changes the gradient by 6%.", "By Löwdin's projections, Ga's p orbital along the axis of Vzz holds 0.79 electrons, and the two across it 0.85 each on average. These counts move charge from anions to cations, so they compare only between sites with like neighbours, and to about 0.03 electron. In our tests an imbalance of under 0.2 electron followed the gradient poorly.", "At Ba, Ag1, Ag2 and Ag3, a coarser mesh of k-points may change the gradient by up to a quarter, or by 0.04 × 10²¹ V/m² where it is small.", "Where the asymmetry is near 1, Vzz's sign and axis say little."]}, "run_times": {"this_property": ["r²SCAN single point with electric field gradients, 2 runs (6 atoms, spin-polarised): 81 s (1,215 k-points) and 2.2 min (2,560 k-points) on 16 vCPUs (AMD EPYC).", "r²SCAN single point (6 atoms, 540 k-points, spin-polarised): 49 s on 16 vCPUs (AMD EPYC).", "Together these used 69 vCPU-minutes."]}}